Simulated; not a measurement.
{"material": "amorphous SiO₂/largely crystalline HfO₂ with an oxide layer of 50% Ce and 50% Mg", "family": "dipole layers between amorphous silica and largely crystalline hafnia", "design": {"dopant": "Ce", "codopant": "Mg", "share": 50}, "added_cations_1e14_per_cm2": {"Ce": 3.63, "Mg": 3.63}, "method": "Learned potentials made this structure. NEP89 quenched the two films, and PET-MAD relaxed them, and then, with every mass set to 25 u, melted the middle of the stack at 5000 K, held it at 3200 K for 4.5 ps, cooled it to 1400 K in 9 ps and then to 100 K, and relaxed it. r²SCAN at 500 eV (PAW, Γ point, dipole correction) then relaxed it for up to 12 steps, towards 0.12 eV/Å. Atoms tagged 0 stayed where the potentials put them, and those tagged 2 moved as one body. The undoped stacks' and crystalline oxides' values were calculated beforehand in the DFT code, with the same PAW files. A threshold shift is the vacuum step of a blank, which is the same stack with a layer of HfO₂, less this stack's.", "check_against_measurements": "This method missed its check: for six elements, differences between mean shifts were 0.32 V off, where 0.25 was allowed and predicting no change gives 0.44. That supports a large change's direction, and not its size. The other quantities are unchecked. No measured shift was compared for Ce.", "limits": "There is no silicon channel, gate metal or fixed charge, and the layer was put at the interface by hand. The potentials have no explicit long-range electrostatics. PET-MAD's energies favour large dipoles more than r²SCAN's do, so it probably exaggerates differences between layers. The slab's free faces can set its gap. The melt's height is fixed by an assumed volume for each oxide, which the added thickness mostly repeats.", "note": "This is one small glass. Its step scatters from glass to glass by 0.6 to 1.2 V, depending on the layer, so only the mean of many is a prediction. A state's shares are as the DFT code divides it among the atoms, and another division would give other shares.", "zero_of_the_shifts": "The blank only adds HfO₂ to HfO₂, which should shift nothing, yet its vacuum step lies 0.26 ± 0.05 V from that of the stack with no layer, for an unknown cause. So the zero of these shifts is unsure by about that much, and those from the blank were mostly more negative than the measured ones.", "threshold_shift_of_all_cells_V": {"mean": -0.422, "standard_error": 0.064, "cells": 125, "mean_from_the_stack_with_no_layer": -0.147}, "r2SCAN": {"vacuum_step_hafnia_less_silica_eV": -0.653, "slab_gap_eV": 1.586, "highest_filled_state_shares": {"Si": 0.0, "O": 0.95, "Hf": 0.04, "Ce": 0.0, "Mg": 0.0}, "lowest_empty_state_shares": {"Si": 0.0, "O": 0.03, "Hf": 0.0, "Ce": 0.96, "Mg": 0.0}, "threshold_shift_V": -0.743, "largest_force_left_eV_per_angstrom": 0.143, "dopants": {"Ce": {"effective_coordination_number": 4.43, "oxygen_bond_angstrom": 2.191, "share_of_its_oxygens_on_Si": 0.33, "share_of_its_oxygens_on_Hf": 0.5}, "Mg": {"effective_coordination_number": 4.35, "oxygen_bond_angstrom": 2.013, "share_of_its_oxygens_on_Si": 0.33, "share_of_its_oxygens_on_Hf": 0.53}}, "Si_O_Si_bridges": 44, "oxygens_on_one_Si": 8, "O_O_bonds": 0}, "structure_from_the_learned_potentials": {"cell_angstrom": [10.5, 10.5, 29.0], "elements": "Si O O Si O O O O O O O O O O Si O O O O Si O Si O Si O O O Si O O Si O Si Si O O O O O Si O O Si Si Si Si Si O O O O O O Si Si O O O Si Si Si Si O O O O O O Si Si O O O O Hf O O Hf Hf O O Hf O O O O O Hf Hf O O Hf Hf O O Hf O O O O O Hf O O O Hf Hf Hf O O Hf O O O Hf O O O O O O O O Hf O Hf Hf Hf Hf O O O O O O O O Hf Hf Hf Hf O O O O O Ce Ce Ce O O O Mg O O O Ce Mg O O O O Mg Mg", "tags": "10011111001101001000000010101101100110010001010000011001001111001111100122122122222111111222112121112121222112121222112211221121211122121222111111111111111111111111", "positions_angstrom": [[5.52, 4.887, 9.981], [6.033, 1.217, 6.498], [3.886, 8.082, 8.814], [3.454, 3.089, 11.392], [1.268, 10.218, 12.07], [3.878, 4.83, 17.806], [10.186, 0.406, 10.01], [6.667, 3.789, 10.124], [4.447, 2.524, 8.224], [1.002, 2.716, 5.461], [4.309, 2.606, 12.632], [7.712, 1.822, 11.378], [8.086, 0.843, 8.184], [1.478, 7.676, 9.95], [3.244, 1.565, 8.754], [6.092, 9.52, 8.03], [2.188, 3.98, 12.036], [9.304, 9.105, 8.232], [6.905, 5.936, 6.226], [1.547, 9.244, 6.065], [5.449, 5.414, 8.477], [9.769, 4.477, 8.694], [0.288, 3.91, 7.593], [2.596, 6.413, 6.188], [6.491, 10.299, 12.613], [10.462, 9.365, 5.786], [7.828, 9.909, 10.347], [6.982, 0.121, 7.2], [5.815, 5.223, 13.445], [4.134, 4.23, 10.448], [2.14, 1.703, 6.076], [8.248, 7.221, 14.045], [5.272, 6.364, 12.436], [4.805, 9.402, 9.001], [7.857, 9.764, 6.132], [9.107, 3.312, 9.588], [0.987, 6.103, 12.173], [8.753, 5.523, 8.003], [1.642, 5.239, 5.59], [2.296, 9.833, 13.288], [5.622, 3.816, 6.325], [9.032, 7.354, 6.169], [8.516, 5.862, 6.439], [7.758, 0.258, 11.726], [4.952, 2.414, 6.674], [0.026, 0.659, 11.607], [9.152, 8.893, 6.597], [4.192, 6.049, 6.168], [2.104, 0.169, 5.524], [2.278, 7.878, 5.483], [9.487, 4.816, 5.578], [2.923, 1.964, 10.3], [9.788, 7.732, 11.469], [5.515, 5.344, 6.841], [2.284, 7.912, 8.565], [5.176, 9.398, 10.568], [2.138, 6.531, 7.743], [2.01, 1.713, 7.712], [8.904, 10.334, 9.206], [0.364, 6.79, 10.758], [2.38, 5.459, 12.746], [8.023, 3.315, 10.832], [3.814, 0.082, 8.592], [1.738, 9.137, 7.668], [10.49, 5.456, 9.867], [0.147, 2.154, 11.981], [5.85, 6.152, 10.94], [3.817, 9.752, 12.767], [5.245, 9.334, 12.176], [0.465, 4.179, 6.003], [3.65, 2.209, 5.726], [3.649, 6.32, 12.322], [7.338, 10.091, 23.473], [2.09, 3.08, 23.49], [7.467, 8.362, 19.377], [2.09, 10.085, 23.478], [4.534, 6.577, 23.539], [2.128, 8.416, 19.46], [5.963, 3.08, 21.999], [9.778, 3.084, 23.536], [7.338, 3.088, 23.466], [0.718, 10.086, 22.006], [9.779, 6.587, 23.53], [8.893, 1.442, 17.418], [8.73, 10.075, 19.219], [3.679, 1.33, 17.78], [8.762, 2.948, 19.601], [4.926, 3.079, 18.162], [7.73, 4.744, 19.414], [2.09, 6.587, 23.489], [4.534, 3.075, 23.534], [0.72, 3.086, 22.015], [2.437, 4.972, 19.296], [2.356, 5.265, 14.34], [10.103, 4.835, 21.721], [0.863, 5.074, 15.62], [2.126, 8.333, 21.526], [0.987, 10.139, 19.973], [6.281, 10.136, 19.916], [1.658, 8.455, 13.862], [7.375, 8.334, 21.521], [10.132, 6.646, 18.085], [10.101, 8.336, 21.715], [0.956, 6.568, 19.868], [2.129, 4.838, 21.533], [8.633, 8.335, 23.103], [3.382, 1.328, 23.112], [7.588, 1.293, 19.39], [3.455, 6.884, 19.081], [7.376, 4.843, 21.517], [2.31, 1.193, 19.388], [4.533, 10.078, 23.537], [0.987, 1.024, 17.763], [9.779, 10.085, 23.529], [8.629, 1.335, 23.1], [7.373, 1.336, 21.515], [0.785, 8.444, 17.915], [6.212, 6.528, 19.788], [10.102, 1.338, 21.716], [4.846, 1.328, 21.715], [0.798, 3.155, 16.27], [6.396, 4.653, 17.923], [4.852, 4.831, 21.724], [3.382, 8.327, 23.112], [6.197, 3.058, 19.891], [5.231, 6.382, 17.97], [8.63, 4.835, 23.104], [9.939, 9.981, 17.506], [5.964, 10.081, 22.004], [0.957, 3.082, 19.656], [3.442, 3.092, 19.565], [8.703, 6.588, 19.568], [2.126, 1.34, 21.527], [4.85, 8.329, 21.721], [8.525, 4.262, 12.037], [7.34, 6.586, 23.482], [3.43, 9.909, 19.301], [0.72, 6.586, 22.012], [5.969, 6.581, 22.009], [3.385, 4.828, 23.117], [10.207, 2.916, 18.058], [9.495, 9.58, 15.585], [4.382, 2.913, 15.876], [5.932, 8.444, 17.969], [9.214, 4.712, 17.841], [9.208, 10.463, 12.471], [7.134, 8.418, 15.783], [2.584, 1.856, 15.928], [10.021, 8.319, 13.669], [10.078, 4.482, 14.193], [6.273, 1.467, 17.858], [10.211, 6.615, 15.97], [0.007, 3.979, 12.292], [8.631, 8.173, 17.629], [6.055, 6.619, 16.117], [2.252, 0.44, 14.463], [7.972, 4.96, 14.299], [5.08, 10.282, 18.297], [1.247, 5.284, 17.699], [5.634, 7.897, 12.847], [7.136, 3.14, 14.896], [6.524, 10.284, 15.724], [7.277, 1.55, 16.116], [5.239, 3.374, 14.141]]}, "structure_after_r2SCAN": {"cell_angstrom": [10.5, 10.5, 29.0], "elements": "Si O O Si O O O O O O O O O O Si O O O O Si O Si O Si O O O Si O O Si O Si Si O O O O O Si O O Si Si Si Si Si O O O O O O Si Si O O O Si Si Si Si O O O O O O Si Si O O O O Hf O O Hf Hf O O Hf O O O O O Hf Hf O O Hf Hf O O Hf O O O O O Hf O O O Hf Hf Hf O O Hf O O O Hf O O O O O O O O Hf O Hf Hf Hf Hf O O O O O O O O Hf Hf Hf Hf O O O O O Ce Ce Ce O O O Mg O O O Ce Mg O O O O Mg Mg", "tags": "10011111001101001000000010101101100110010001010000011001001111001111100122122122222111111222112121112121222112121222112211221121211122121222111111111111111111111111", "positions_angstrom": [[5.653, 4.855, 9.946], [6.033, 1.217, 6.498], [3.886, 8.082, 8.814], [3.4, 3.074, 11.356], [1.348, 10.168, 11.935], [3.664, 4.882, 17.285], [10.213, 0.446, 9.964], [6.816, 3.774, 9.904], [4.447, 2.524, 8.224], [1.002, 2.716, 5.461], [3.959, 2.536, 12.75], [7.685, 1.812, 11.316], [8.086, 0.843, 8.184], [1.426, 7.72, 9.91], [3.244, 1.565, 8.754], [6.092, 9.52, 8.03], [2.189, 4.136, 11.712], [9.304, 9.105, 8.232], [6.905, 5.936, 6.226], [1.547, 9.244, 6.065], [5.449, 5.414, 8.477], [9.769, 4.477, 8.694], [0.288, 3.91, 7.593], [2.596, 6.413, 6.188], [6.567, 10.294, 12.597], [10.462, 9.365, 5.786], [7.868, 9.891, 10.332], [6.982, 0.121, 7.2], [5.874, 5.218, 13.244], [4.406, 4.079, 10.595], [2.14, 1.703, 6.076], [8.162, 7.097, 13.957], [5.357, 6.394, 12.287], [4.805, 9.402, 9.001], [7.857, 9.764, 6.132], [9.23, 3.238, 9.569], [1.051, 6.228, 12.082], [8.753, 5.523, 8.003], [1.642, 5.239, 5.59], [2.314, 9.738, 13.19], [5.622, 3.816, 6.325], [9.032, 7.354, 6.169], [8.516, 5.862, 6.439], [7.83, 0.258, 11.692], [4.952, 2.414, 6.674], [0.116, 0.661, 11.555], [9.152, 8.893, 6.597], [4.192, 6.049, 6.168], [2.104, 0.169, 5.524], [2.278, 7.878, 5.483], [9.487, 4.816, 5.578], [2.896, 1.962, 10.28], [9.695, 7.712, 11.403], [5.515, 5.344, 6.841], [2.284, 7.912, 8.565], [5.2, 9.445, 10.554], [2.138, 6.531, 7.743], [2.01, 1.713, 7.712], [8.927, 10.344, 9.189], [0.322, 6.835, 10.709], [2.468, 5.563, 12.505], [8.077, 3.269, 10.739], [3.814, 0.082, 8.592], [1.738, 9.137, 7.668], [10.485, 5.436, 9.884], [0.333, 2.148, 11.966], [6.012, 6.163, 10.828], [3.887, 9.799, 12.781], [5.288, 9.37, 12.146], [0.465, 4.179, 6.003], [3.65, 2.209, 5.726], [3.74, 6.401, 12.046], [7.25, 10.194, 22.918], [2.002, 3.183, 22.935], [7.335, 8.437, 18.841], [2.002, 10.188, 22.923], [4.446, 6.68, 22.984], [2.037, 8.53, 18.912], [5.875, 3.184, 21.444], [9.69, 3.187, 22.981], [7.25, 3.191, 22.911], [0.63, 10.189, 21.451], [9.691, 6.691, 22.975], [8.769, 1.544, 16.888], [8.631, 10.158, 18.69], [3.498, 1.534, 17.158], [8.687, 3.093, 19.005], [4.819, 3.187, 17.658], [7.589, 4.844, 18.839], [2.002, 6.691, 22.934], [4.446, 3.178, 22.979], [0.632, 3.19, 21.46], [2.299, 4.996, 18.827], [2.57, 5.213, 14.068], [10.015, 4.938, 21.166], [0.988, 5.182, 15.247], [2.038, 8.436, 20.972], [0.907, 10.229, 19.421], [6.184, 10.238, 19.336], [1.744, 8.321, 13.678], [7.287, 8.438, 20.966], [10.011, 6.754, 17.597], [10.013, 8.44, 21.16], [0.83, 6.688, 19.328], [2.041, 4.941, 20.978], [8.545, 8.439, 22.548], [3.294, 1.431, 22.557], [7.5, 1.4, 18.866], [3.309, 6.951, 18.582], [7.288, 4.946, 20.962], [2.208, 1.297, 18.805], [4.445, 10.181, 22.982], [0.775, 1.16, 17.315], [9.691, 10.189, 22.974], [8.541, 1.438, 22.545], [7.285, 1.439, 20.96], [0.646, 8.54, 17.408], [6.102, 6.608, 19.256], [10.014, 1.442, 21.161], [4.758, 1.432, 21.16], [0.912, 3.235, 15.782], [6.235, 4.804, 17.344], [4.764, 4.935, 21.169], [3.294, 8.43, 22.557], [6.135, 3.208, 19.345], [5.005, 6.474, 17.477], [8.542, 4.938, 22.549], [9.86, 10.128, 17.064], [5.876, 10.184, 21.449], [0.864, 3.22, 19.108], [3.361, 3.149, 19.095], [8.605, 6.635, 19.048], [2.038, 1.443, 20.972], [4.762, 8.432, 21.166], [8.55, 4.236, 11.919], [7.252, 6.69, 22.928], [3.321, 10.013, 18.592], [0.632, 6.689, 21.457], [5.881, 6.685, 21.454], [3.297, 4.932, 22.562], [10.127, 3.034, 17.49], [9.362, 9.672, 15.146], [4.572, 3.048, 15.489], [5.798, 8.474, 17.485], [9.021, 4.826, 17.087], [9.285, 10.518, 12.404], [6.801, 8.457, 15.334], [2.733, 2.107, 15.178], [10.037, 8.241, 13.628], [10.18, 4.6, 13.878], [6.162, 1.6, 17.387], [10.389, 6.81, 15.46], [0.061, 4.015, 12.005], [8.454, 8.194, 17.083], [5.538, 6.835, 15.573], [2.108, 0.289, 14.397], [8.064, 4.925, 14.179], [5.013, 10.38, 17.578], [1.021, 5.28, 17.291], [5.701, 7.918, 12.763], [7.206, 3.039, 14.434], [6.092, 10.343, 15.469], [7.148, 1.506, 15.673], [5.36, 3.415, 13.783]]}, "run_times": ["melt and quench of 2 cells with the learned potential PET-MAD, 64 runs (164 atoms): 2,116 to 5,305 s each on 4 vCPUs (AMD EPYC, Intel Xeon).", "r²SCAN relaxation, 128 runs (164 atoms): 418 to 20,547 s each on 16 vCPUs (AMD EPYC, Intel Xeon).", "HSE06 single point, 4 runs (164 atoms): 503 to 865 s each on 16 vCPUs (AMD EPYC, Intel Xeon)."]}